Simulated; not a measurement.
{"formula": "Sr2GaO3Cl", "space_group": "P4/nmm", "property": "electric field gradients and quadrupole couplings", "method": {"name": "r²SCAN", "program": "dft", "known_error": "In our tests on 74 crystals, 83 quadrupole couplings of various elements lay typically 10% from the measured ones, and within 25% four times in five, though small ones can be far off."}, "notes": ["The gradients are for atoms at rest. Vzz is the tensor's principal value of largest size. A coupling is the size of eQVzz/h, for the isotope's tabulated quadrupole moment Q (Stone, IAEA, INDC(NDS)-0833, 2021). A site's number counts its element's sites in the structure's order.", "The remaining notes are on the crystal's structure and ground state.", "The gap in r²SCAN is typically 20 to 30% too narrow, by our tests."], "structure": {"origin_choice": 2, "cell": {"a": 3.881, "c": 14.55}, "sites": [["Sr", "2c", 0.25, 0.25, 0.0938], ["Sr", "2c", 0.25, 0.25, 0.3413], ["Ga", "2c", 0.25, 0.25, 0.7968], ["O", "2c", 0.25, 0.25, 0.9254], ["O", "4f", 0.75, 0.25, 0.2283], ["Cl", "2c", 0.25, 0.25, 0.5775]], "relaxed_in": "r²SCAN", "starting_structure": "a calculated one, made by putting other elements into a structure from the Materials Project or the Crystallography Open Database and relaxing it with the learned potential PET-OMat"}, "values": {"sites": {"Sr1": {"Vzz_1e21_V_per_m2": -4.73, "asymmetry": 0.0, "isotope": "87Sr", "quadrupole_coupling_size_MHz": 34.9, "highest_NQR_line_MHz": 5.81}, "Sr2": {"Vzz_1e21_V_per_m2": -0.28, "asymmetry": 0.0, "isotope": "87Sr", "quadrupole_coupling_size_MHz": 2.04, "highest_NQR_line_MHz": 0.341}, "Ga": {"Vzz_1e21_V_per_m2": 1.31, "asymmetry": 0.0, "isotope": "69Ga", "quadrupole_coupling_size_MHz": 5.4, "highest_NQR_line_MHz": 2.7}, "O1": {"Vzz_1e21_V_per_m2": 4.06, "asymmetry": 0.0, "isotope": "17O", "quadrupole_coupling_size_MHz": 2.51, "highest_NQR_line_MHz": 0.753}, "O2": {"Vzz_1e21_V_per_m2": 8.84, "asymmetry": 0.45, "isotope": "17O", "quadrupole_coupling_size_MHz": 5.47, "highest_NQR_line_MHz": 1.58}, "Cl": {"Vzz_1e21_V_per_m2": 0.28, "asymmetry": 0.0, "Vzz_axis": "along c (towards a neighbouring Ga)", "isotope": "35Cl", "quadrupole_coupling_size_MHz": 0.552, "highest_NQR_line_MHz": 0.276}}}, "ground_state": {"method": "r²SCAN", "program": "dft", "energy_above_hull_meV_per_atom": 0, "magnetic_order": "none"}, "notes_on_the_results": {"notes": ["By Löwdin's projections, Cl's p orbital along the axis of Vzz holds 1.81 electrons, and the two across it 1.81 each on average. These counts move charge from anions to cations, so they compare only between sites with like neighbours, and to about 0.03 electron. In our tests an imbalance of under 0.2 electron followed the gradient poorly."]}, "run_times": {"this_property": ["r²SCAN single point with electric field gradients (14 atoms, 196 k-points): 16 s on 4 vCPUs (Intel Xeon).", "r²SCAN single point (14 atoms, 196 k-points): 22 s on 4 vCPUs (Intel Xeon).", "Together these used 2.5 vCPU-minutes."]}}